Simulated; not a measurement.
{"material": "amorphous SiO₂/largely crystalline HfO₂ with an oxide layer of 50% Al and 50% Tc", "family": "dipole layers between amorphous silica and largely crystalline hafnia", "design": {"dopant": "Tc", "codopant": "Al", "share": 50}, "added_cations_1e14_per_cm2": {"Al": 3.63, "Tc": 3.63}, "method": "Learned potentials made this structure. NEP89 quenched the two films, and PET-MAD relaxed them, and then, with every mass set to 25 u, melted the middle of the stack at 5000 K, held it at 3200 K for 4.5 ps, cooled it to 1400 K in 9 ps and then to 100 K, and relaxed it. r²SCAN at 500 eV (PAW, Γ point, dipole correction) then relaxed it for up to 12 steps, towards 0.12 eV/Å. Atoms tagged 0 stayed where the potentials put them, and those tagged 2 moved as one body. The undoped stacks' and crystalline oxides' values were calculated beforehand in the DFT code, with the same PAW files. A threshold shift is the vacuum step of a blank, which is the same stack with a layer of HfO₂, less this stack's. In trials with Tc alone, no chain of bonds joined the silica to the hafnia in 8 of 11 cells. The shift of such a cell is that of two separate faces with the oxide between them, and not of a bonded gate stack.", "check_against_measurements": "This method missed its check: for six elements, differences between mean shifts were 0.32 V off, where 0.25 was allowed and predicting no change gives 0.44. That supports a large change's direction, and not its size. The other quantities are unchecked. Measured with Al alone, in other stacks: +40 mV for each 10¹⁴/cm² (Suarez-Segovia et al., IEEE Electron Device Letters), and +0.12 V for 0.56 nm of its oxide (Zheng et al., IEEE Transactions on Electron Devices, 2022). No measured shift was compared for Tc.", "limits": "There is no silicon channel, gate metal or fixed charge, and the layer was put at the interface by hand. The potentials have no explicit long-range electrostatics. PET-MAD's energies favour large dipoles more than r²SCAN's do, so it probably exaggerates differences between layers. The slab's free faces can set its gap. The melt's height is fixed by an assumed volume for each oxide, which the added thickness mostly repeats.", "note": "This is one small glass. Its step scatters from glass to glass by 0.6 to 1.2 V, depending on the layer, so only the mean of many is a prediction. A state's shares are as the DFT code divides it among the atoms, and another division would give other shares.", "zero_of_the_shifts": "The blank only adds HfO₂ to HfO₂, which should shift nothing, yet its vacuum step lies 0.26 ± 0.05 V from that of the stack with no layer, for an unknown cause. So the zero of these shifts is unsure by about that much, and those from the blank were mostly more negative than the measured ones.", "r2SCAN": {"vacuum_step_hafnia_less_silica_eV": -2.166, "slab_gap_eV": 1.236, "highest_filled_state_shares": {"O": 0.96, "Si": 0.02, "Hf": 0.01, "Al": 0.01, "Tc": 0.0}, "lowest_empty_state_shares": {"O": 0.5, "Si": 0.0, "Hf": 0.01, "Al": 0.01, "Tc": 0.48}, "threshold_shift_V": 1.159, "largest_force_left_eV_per_angstrom": 1.2, "dopants": {"Al": {"effective_coordination_number": 4.41, "oxygen_bond_angstrom": 1.793, "share_of_its_oxygens_on_Si": 0.29, "share_of_its_oxygens_on_Hf": 0.59}, "Tc": {"effective_coordination_number": 3.91, "oxygen_bond_angstrom": 1.716, "share_of_its_oxygens_on_Si": 0.06, "share_of_its_oxygens_on_Hf": 0.25}}, "Si_O_Si_bridges": 44, "oxygens_on_one_Si": 8, "O_O_bonds": 0}, "structure_from_the_learned_potentials": {"cell_angstrom": [10.5, 10.5, 31.0], "elements": "O Si O Si O O O O O O Si O Si O O O O Si O Si O O O Si O O Si O O O O Si Si Si O O Si O Si O O O O O O O Si Si Si O Si O Si Si O Si O O O O Si O Si Si O O O O O O Si O O Hf O O Hf Hf Hf Hf O Hf O O Hf O Hf Hf Hf Hf O Hf O O O Hf O O Hf Hf O O O O O O O O O O O Hf Hf O O O O O Hf O Hf Hf O Hf Hf O O O Hf O O O O O O O Hf O O O O O O O O O O O O O Al O Tc O O O O O Al Tc O O Al O Tc O O Al O Tc O O", "tags": "0111001110100100101001000110011000001110001100011101000001111011111110112112122221121222211112211221122221221212112122212112111222211211111212111111111111111111111111111111", "positions_angstrom": [[3.092, 1.121, 7.858], [0.535, 8.717, 11.722], [5.421, 6.137, 9.853], [5.728, 7.61, 10.528], [2.183, 6.984, 6.067], [3.866, 6.94, 8.108], [1.71, 2.15, 9.892], [10.489, 7.714, 10.557], [2.294, 1.144, 12.345], [9.058, 6.115, 8.776], [3.214, 9.595, 10.62], [5.565, 9.463, 7.7], [1.804, 0.98, 8.824], [0.48, 5.118, 10.282], [3.583, 2.873, 6.044], [0.832, 9.074, 6.706], [8.89, 1.334, 10.227], [8.568, 6.41, 7.266], [2.106, 10.026, 9.505], [7.041, 9.083, 8.262], [3.903, 4.361, 8.341], [0.017, 8.059, 13.131], [1.005, 6.893, 8.379], [4.42, 4.039, 6.827], [9.868, 6.897, 6.377], [6.164, 7.377, 12.055], [5.611, 0.935, 11.352], [9.535, 0.22, 5.698], [8.294, 2.97, 8.327], [0.048, 2.175, 11.929], [4.285, 8.413, 10.427], [8.001, 0.454, 6.23], [0.483, 0.132, 6.432], [3.167, 1.306, 6.253], [6.786, 10.088, 5.492], [8.024, 4.979, 6.643], [1.756, 5.161, 11.294], [7.226, 4.519, 13.68], [8.44, 4.399, 12.512], [7.524, 7.674, 7.508], [7.779, 2.079, 6.052], [0.487, 0.898, 7.879], [6.86, 8.539, 9.76], [9.256, 5.799, 12.399], [7.997, 10.326, 7.76], [5.934, 3.531, 7.034], [3.774, 6.914, 6.463], [7.862, 2.533, 9.912], [1.547, 2.32, 11.473], [2.16, 8.953, 11.74], [7.532, 3.424, 6.976], [8.887, 6.412, 16.86], [3.947, 5.738, 9.214], [5.308, 9.598, 6.103], [4.627, 8.132, 5.752], [0.841, 7.464, 6.855], [4.285, 0.281, 5.686], [6.376, 1.842, 10.168], [4.114, 0.477, 10.797], [10.311, 10.122, 11.529], [9.468, 0.975, 11.698], [4.343, 5.45, 5.999], [10.45, 6.465, 9.531], [8.051, 3.459, 14.665], [8.075, 3.744, 11.057], [1.419, 6.025, 12.59], [2.205, 3.716, 11.85], [2.943, 5.793, 10.439], [9.305, 3.472, 13.612], [1.712, 0.873, 5.621], [10.499, 6.44, 13.266], [8.421, 0.974, 12.857], [3.596, 3.182, 23.501], [9.115, 6.848, 21.373], [5.307, 7.564, 17.768], [8.797, 8.429, 25.455], [9.152, 10.174, 21.414], [10.094, 3.178, 25.084], [2.182, 8.43, 23.983], [4.846, 3.178, 25.085], [6.317, 10.178, 23.693], [8.91, 3.213, 21.285], [6.816, 9.894, 14.492], [8.846, 6.677, 23.498], [3.563, 10.231, 21.359], [8.796, 1.431, 25.455], [10.094, 6.677, 25.083], [10.095, 10.177, 25.084], [7.431, 1.428, 23.98], [5.726, 8.808, 13.379], [3.461, 5.885, 16.543], [3.464, 3.19, 21.412], [7.65, 1.308, 21.793], [8.846, 10.177, 23.498], [3.548, 8.431, 25.459], [0.977, 4.913, 19.458], [7.25, 2.164, 15.102], [3.547, 4.935, 25.459], [2.181, 4.931, 23.984], [6.457, 5.309, 20.094], [7.197, 3.119, 20.093], [0.738, 4.928, 25.506], [3.547, 1.431, 25.458], [8.797, 4.93, 25.456], [1.069, 6.68, 23.694], [3.864, 3.26, 16.891], [8.847, 3.178, 23.497], [5.99, 8.427, 25.503], [2.406, 10.382, 19.803], [6.319, 3.178, 23.695], [10.178, 8.506, 21.487], [4.845, 10.177, 25.084], [8.086, 3.245, 18.074], [7.623, 8.463, 21.936], [5.99, 1.428, 25.506], [5.344, 9.75, 20.543], [1.068, 3.178, 23.696], [1.068, 10.18, 23.695], [7.432, 4.928, 23.98], [10.166, 1.534, 21.426], [2.181, 1.43, 23.984], [3.466, 6.561, 21.249], [4.027, 0.608, 16.31], [7.431, 8.429, 23.98], [6.315, 1.126, 20.213], [2.422, 4.907, 21.947], [2.355, 6.269, 19.666], [3.596, 10.179, 23.5], [4.845, 6.677, 25.084], [6.317, 6.678, 23.693], [3.597, 6.681, 23.499], [4.821, 1.625, 21.425], [2.298, 1.421, 21.824], [0.739, 8.428, 25.507], [5.66, 1.725, 12.766], [0.607, 8.005, 16.864], [1.112, 1.317, 19.897], [7.655, 5.009, 21.779], [10.113, 5.029, 21.039], [0.739, 1.428, 25.508], [7.703, 7.022, 19.897], [5.99, 4.927, 25.506], [3.102, 8.588, 16.428], [0.536, 4.887, 17.562], [6.223, 10.01, 11.821], [10.05, 0.112, 19.32], [0.006, 5.931, 14.771], [4.685, 4.586, 20.687], [8.778, 3.889, 16.137], [1.576, 0.35, 14.898], [6.964, 0.995, 13.789], [10.22, 7.057, 19.254], [4.259, 7.364, 16.424], [5.341, 7.048, 20.658], [2.793, 8.398, 21.816], [9.679, 3.168, 19.289], [6.922, 4.78, 18.242], [2.031, 3.214, 19.897], [6.553, 8.386, 20.489], [3.594, 1.732, 17.496], [1.875, 1.586, 17.84], [3.434, 2.3, 14.477], [8.549, 10.455, 18.477], [8.65, 9.064, 17.44], [2.904, 0.798, 13.988], [7.663, 9.874, 19.895], [3.993, 9.931, 13.76], [10.071, 5.125, 16.173], [7.517, 1.32, 18.208], [9.716, 7.669, 17.698], [5.134, 7.46, 14.873], [4.73, 1.577, 18.839]]}, "structure_after_r2SCAN": {"cell_angstrom": [10.5, 10.5, 31.0], "elements": "O Si O Si O O O O O O Si O Si O O O O Si O Si O O O Si O O Si O O O O Si Si Si O O Si O Si O O O O O O O Si Si Si O Si O Si Si O Si O O O O Si O Si Si O O O O O O Si O O Hf O O Hf Hf Hf Hf O Hf O O Hf O Hf Hf Hf Hf O Hf O O O Hf O O Hf Hf O O O O O O O O O O O Hf Hf O O O O O Hf O Hf Hf O Hf Hf O O O Hf O O O O O O O Hf O O O O O O O O O O O O O Al O Tc O O O O O Al Tc O O Al O Tc O O Al O Tc O O", "tags": "0111001110100100101001000110011000001110001100011101000001111011111110112112122221121222211112211221122221221212112122212112111222211211111212111111111111111111111111111111", "positions_angstrom": [[3.092, 1.121, 7.858], [0.532, 8.809, 11.667], [5.397, 6.154, 9.913], [5.69, 7.643, 10.565], [2.183, 6.984, 6.067], [3.866, 6.94, 8.108], [1.643, 2.157, 9.885], [10.495, 7.798, 10.507], [2.344, 1.256, 12.283], [9.058, 6.115, 8.776], [3.203, 9.627, 10.596], [5.565, 9.463, 7.7], [1.804, 0.98, 8.824], [0.448, 5.175, 10.314], [3.583, 2.873, 6.044], [0.832, 9.074, 6.706], [8.92, 1.424, 10.258], [8.568, 6.41, 7.266], [2.081, 10.022, 9.492], [7.041, 9.083, 8.262], [3.903, 4.361, 8.341], [-0.038, 8.162, 13.05], [1.005, 6.893, 8.379], [4.42, 4.039, 6.827], [9.868, 6.897, 6.377], [6.044, 7.472, 12.138], [5.572, 0.996, 11.294], [9.535, 0.22, 5.698], [8.294, 2.97, 8.327], [0.049, 2.283, 12.034], [4.261, 8.445, 10.408], [8.001, 0.454, 6.23], [0.483, 0.132, 6.432], [3.167, 1.306, 6.253], [6.786, 10.088, 5.492], [8.024, 4.979, 6.643], [1.732, 5.241, 11.308], [6.942, 4.732, 13.382], [8.28, 4.564, 12.388], [7.524, 7.674, 7.508], [7.779, 2.079, 6.052], [0.487, 0.898, 7.879], [6.838, 8.545, 9.776], [9.152, 5.936, 12.29], [7.997, 10.326, 7.76], [5.934, 3.531, 7.034], [3.774, 6.914, 6.463], [7.855, 2.566, 9.885], [1.514, 2.417, 11.451], [2.163, 9.027, 11.755], [7.532, 3.424, 6.976], [8.287, 7.555, 16.215], [3.947, 5.738, 9.214], [5.308, 9.598, 6.103], [4.627, 8.132, 5.752], [0.841, 7.464, 6.855], [4.285, 0.281, 5.686], [6.385, 1.834, 10.11], [4.087, 0.524, 10.734], [10.365, 10.245, 11.503], [9.489, 1.07, 11.725], [4.343, 5.45, 5.999], [10.44, 6.507, 9.524], [7.667, 3.79, 14.537], [8.016, 3.828, 10.964], [1.322, 6.042, 12.637], [2.217, 3.792, 11.815], [2.909, 5.861, 10.426], [9.023, 3.688, 13.609], [1.712, 0.873, 5.621], [10.379, 6.55, 13.205], [8.417, 1.028, 12.857], [2.488, 4.196, 23.374], [7.993, 7.872, 21.321], [5.197, 9.278, 18.101], [7.688, 9.442, 25.328], [8.045, 11.137, 21.263], [8.985, 4.191, 24.956], [1.074, 9.444, 23.856], [3.737, 4.192, 24.958], [5.209, 11.192, 23.566], [7.846, 4.154, 21.242], [6.776, 10.065, 14.464], [7.737, 7.691, 23.371], [2.531, 11.24, 21.216], [7.688, 2.444, 25.328], [8.985, 7.691, 24.956], [8.986, 11.191, 24.957], [6.322, 2.442, 23.853], [5.652, 8.971, 13.416], [3.81, 6.858, 17.669], [2.479, 4.186, 21.284], [6.557, 2.328, 21.646], [7.737, 11.191, 23.371], [2.439, 9.445, 25.332], [-0.034, 5.876, 19.509], [7.058, 2.408, 14.988], [2.439, 5.948, 25.332], [1.073, 5.945, 23.857], [5.473, 6.286, 19.93], [6.256, 4.152, 19.939], [-0.371, 5.942, 25.379], [2.439, 2.445, 25.331], [7.688, 5.943, 25.329], [-0.04, 7.694, 23.568], [2.703, 4.063, 16.42], [7.739, 4.192, 23.37], [4.882, 9.441, 25.376], [1.407, 11.497, 19.658], [5.21, 4.191, 23.568], [9.103, 9.483, 21.343], [3.736, 11.191, 24.958], [7.426, 4.299, 18.016], [6.49, 9.516, 21.751], [4.881, 2.442, 25.379], [4.28, 10.817, 20.287], [-0.041, 4.192, 23.569], [-0.04, 11.194, 23.568], [6.323, 5.942, 23.853], [9.106, 2.452, 21.498], [1.072, 2.443, 23.857], [2.442, 7.566, 21.109], [3.078, 1.367, 16.762], [6.322, 9.442, 23.853], [5.262, 2.179, 20.031], [1.33, 5.907, 21.787], [1.279, 7.305, 19.548], [2.488, 11.193, 23.373], [3.736, 7.691, 24.957], [5.209, 7.691, 23.566], [2.488, 7.695, 23.372], [3.808, 2.603, 21.341], [1.249, 2.44, 21.727], [-0.37, 9.442, 25.38], [5.645, 1.827, 12.677], [-0.029, 9.225, 16.538], [0.007, 2.371, 19.909], [6.56, 5.992, 21.69], [9.016, 6.112, 20.913], [-0.37, 2.441, 25.38], [6.717, 7.956, 19.822], [4.881, 5.941, 25.378], [2.828, 9.202, 16.658], [-0.823, 5.711, 17.702], [6.112, 10.06, 11.833], [8.999, 1.13, 19.292], [-0.287, 6.167, 14.743], [3.698, 5.615, 20.67], [7.972, 4.636, 15.953], [1.429, 0.738, 14.818], [6.945, 1.162, 13.739], [9.189, 8.357, 18.732], [4.225, 8.34, 16.942], [4.28, 8.056, 20.387], [1.764, 9.407, 21.67], [8.866, 3.96, 19.428], [6.342, 5.863, 18.138], [1.061, 4.208, 19.792], [5.482, 9.398, 20.071], [2.502, 2.776, 17.503], [0.774, 2.648, 17.75], [3.578, 2.426, 14.424], [7.572, 11.499, 18.299], [7.919, 10.299, 17.057], [2.842, 1.001, 13.97], [6.616, 10.909, 19.671], [3.909, 10.103, 13.931], [9.185, 5.958, 16.068], [6.628, 2.442, 18.052], [8.963, 8.878, 17.142], [5.001, 8.076, 15.406], [3.654, 3.067, 18.853]]}, "run_times": ["melt and quench of 2 cells with the learned potential PET-MAD, 64 runs (172 atoms): 3,551 to 6,414 s each on 4 vCPUs (AMD EPYC, Intel Xeon).", "r²SCAN relaxation, 128 runs (172 atoms): 168 to 1,793 s each on 16 vCPUs (AMD EPYC, Intel Xeon).", "HSE06 single point, 2 runs (172 atoms): 1,101 to 1,253 s each on 16 vCPUs (AMD EPYC, Intel Xeon)."]}